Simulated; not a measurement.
{"formula": "CsCdMoF6", "space_group": "Imma", "property": "a calculation that gave no result", "of": {"calculation": "magnetocrystalline anisotropy", "settings": {"functional": "r2SCAN", "self-consistent": false}}, "method": {"name": "magnetocrystalline anisotropy, for the crystal as relaxed in r²SCAN+U (U = 2.7 eV on Mo)", "program": "dft"}, "notes": ["The remaining notes are on the crystal's structure and ground state.", "The gap in r²SCAN+U may be too narrow, but a U on Mo or W can also open a gap in a crystal that is really a metal.", "r²SCAN+U can choose the wrong magnetic order, or give one to a crystal that really has none."], "structure": {"cell": {"a": 7.802, "b": 7.828, "c": 11.139}, "sites": [["Cs", "4e", 0, 0.25, 0.6156], ["Cd", "4c", 0.25, 0.25, 0.25], ["Mo", "4a", 0, 0, 0], ["F", "4e", 0, 0.25, 0.3366], ["F", "4e", 0, 0.25, 0.9381], ["F", "16j", 0.1918, 0.0355, 0.1234]], "relaxed_in": "r²SCAN+U (U = 2.7 eV on Mo)", "starting_structure": "a calculated one from the Alexandria database"}, "ground_state": {"method": "r²SCAN+U", "program": "dft", "energy_above_hull_meV_per_atom": 18, "magnetic_order": "antiferromagnetic"}, "notes_on_the_results": {"notes": ["The anisotropy is not settled, since the spins' response to spin–orbit coupling could not be solved in second variation. Self-consistent runs, which don't need that response, weren't made."]}, "run_times": {"this_calculation": ["r²SCAN single point with force-theorem magnetic anisotropy, stopped by an error (18 atoms, 3×3×3 k-mesh, spin-polarised): 28 s on 16 vCPUs (Intel Xeon).", "r²SCAN single point (18 atoms, 3×3×3 k-mesh, spin-polarised): 54 s on 4 vCPUs (Intel Xeon).", "pymatgen, Ewald sums of magnetic dipoles: 1 s on 4 vCPUs (AMD EPYC).", "Together these used 11 vCPU-minutes."]}}